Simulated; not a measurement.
{"formula": "Na2Mn(SO4)2·2H2O", "space_group": "P2_1/c", "property": "a calculation that gave no result", "of": {"calculation": "magnetocrystalline anisotropy", "settings": {"functional": "r2SCAN", "self-consistent": false}}, "method": {"name": "magnetocrystalline anisotropy, for the crystal as relaxed in r²SCAN+U (U = 1.7 eV on Mn)", "program": "dft"}, "notes": ["The remaining notes are on the crystal's structure and ground state.", "In our tests on oxides of divalent Mn or Ni, the gap in r²SCAN with a U was mostly too narrow, by up to 1.8 eV.", "r²SCAN+U can choose the wrong magnetic order, or give one to a crystal that really has none."], "structure": {"cell": {"a": 5.768, "b": 12.93, "c": 5.507, "beta": 106.35}, "sites": [["Na", "4e", 0.421, 0.119, 0.7438], ["Mn", "2a", 0, 0, 0], ["H", "4e", 0.0924, 0.2071, -0.0041], ["H", "4e", 0.3195, 0.1571, 0.1842], ["S", "4e", 0.2302, 0.6177, 0.074], ["O", "4e", 0.006, 0.1685, 0.4848], ["O", "4e", 0.1906, 0.1436, 0.0269], ["O", "4e", 0.2368, 0.5421, 0.8702], ["O", "4e", 0.2776, 0.5596, 0.318], ["O", "4e", 0.4277, 0.693, 0.0912]], "relaxed_in": "r²SCAN+U (U = 1.7 eV on Mn)", "starting_structure": "a measured one from the Crystallography Open Database"}, "ground_state": {"method": "r²SCAN+U", "program": "dft", "energy_above_hull_meV_per_atom": 0, "magnetic_order": "antiferromagnetic"}, "notes_on_the_results": {"notes": ["The anisotropy is not settled, since the spins' response to spin–orbit coupling comes out unstable. An unstable response may be the method's fault, or the calculated collinear order may be no minimum."]}, "run_times": {"this_calculation": ["r²SCAN single point with force-theorem magnetic anisotropy, stopped by an error, 3 runs (76 atoms, 12 k-points, spin-polarised): 5.8 to 8.8 min each on 16 vCPUs (AMD EPYC), summing to 21 min."]}}